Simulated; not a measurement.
{"step": "HCOOH* → HCOO* + H*", "covered_by": "CO*, 6 in the cell, or 6.0 a nm²", "face": "Rh(111)", "about": "Part of a network of reactions for the thermal atomic layer deposition of Rh on itself. The slab was cut from the crystal at rev-vdW-DF2's lattice (a = 3.811 Å), and is 6.6 Å thick, with its lowest 50% of atoms held. In rev-vdW-DF2's tests of this slab with Cl, CO and an adatom, a finer k-mesh than the energies' moved an energy of adsorption by up to 0.01 eV (0.6%), a wider cell (where the site was the same) by 0.04 eV (2.1%), and more held layers by 0.06 eV (3.0%), where the percentages are of those energies' mean size. The clean slab has no moment in rev-vdW-DF2, but r²SCAN+rVV10 has a magnetic state that is 3 meV an atom lower, which isn't used.", "method": "Plane-wave PAW DFT in our DFT code. rev-vdW-DF2 made the structures and vibrations, from starts that learned potentials proposed, and r²SCAN+rVV10, optB88-vdW and RPBE are single points on those structures. optB88-vdW is close kin to rev-vdW-DF2, so their agreement shows little. RPBE has no dispersion, so it binds large fragments too weakly, to the slab and to each other. A star marks what is adsorbed. Energies are electronic, with no zero-point energy unless they say so. PET-MAD ran with D3 dispersion. The slab is Rh64, with its lowest 32 atoms held, in a cell of 1.01 nm² by 25 Å, with a dipole correction. Its k-mesh is 2×2 shifted for structures and 3×3 shifted for energies, which are extrapolated from a Gaussian smearing of 0.2 eV. Each energy had a search for lower electronic states. rev-vdW-DF2's also tested for a magnet, and the other methods have spin only where it found one. In a bond or a structure the slab's atoms are marked (s) and the layer's (l), and z is from the slab's highest atom under the layer alone. Atoms count as bonded within 1.22 times the sum of their covalent radii plus 0.1 Å, and hollows of different stacking aren't told apart. Wavenumbers are with the slab held still, so by the reduced mass the stretch of a bond to one of its atoms is too low, by up to about half where that atom is much the lighter. The layer is held still too, so the stretch of a heavy atom's bond to one of its light atoms can be several times too low. The layer's copies are spectators, and whatever the equation names is added to them. Every structure has that same count, which stay whole on the slab but are arranged anew, and its energy is taken against the layer alone, as its own search arranged it, which needn't be the lowest way. What is added can squeeze the spectators into the rest of a small cell, which can cost more than on a wide face at this coverage. Only a metal atom that is added, bare or in a complex, may bond to spectators, and not if one of its ligands is their like. Any other bond to one counts as another species, and so as another step. Whether such a layer would form, or last at a process's temperature, isn't tested here. Each reactant and product is at its lowest found, in a cell of its own with the whole layer.", "the_layer_alone_in_rev-vdW-DF2": {"copies_by_their_bonds": {"C to 3 Rh": 6}}, "search": "The learned potential PET-MAD began 18 scans and 40 guesses with the bonds half made, tried tops in 64 further arrangements of the spectators, and refined the lowest. DFT tried 3 of its lowest paths, and a lower one may exist. Moves between sites, of the spectators too, are taken to be faster than the step.", "known_errors": ["Against 15 barriers of small molecules on Ru, Rh, Ir and NiAl, derived from measurements (three are those of functionals that match molecular beams, one of them RPBE), the mean absolute error was 0.41 eV (46% of the mean size) in rev-vdW-DF2, 0.50 (55%) in r²SCAN+rVV10, 0.35 (39%) in optB88-vdW and 0.16 (18%) in RPBE. On average rev-vdW-DF2 put the 7 from the gas 0.56 eV (77%) too low, the 5 splittings on the surface 0.29 eV (31%) too low and the 3 recombinations 0.28 eV (22%) too high. In rev-vdW-DF2, 29 differences between them of over 0.2 eV (0.87 on average) were 58% off, and 86% had the right sign. So rev-vdW-DF2 missed our pass mark (0.2 eV and 25%, with differences under 50% off and 85% right in sign). RPBE met it. Trends between faces are barely tested. No measured case had a halogen, a precursor or a large ligand, or was on Mo or a silicide.", "That check is of clean faces. Among spectators only two values were checked, water's binding among O on Ru and CO's barrier to burning among O on Rh (with 0.44 of a layer, against the measured 0.5), and the mean absolute error was 0.18 eV (20% of the mean size) in rev-vdW-DF2, 0.33 (37%) in r²SCAN+rVV10, 0.18 (21%) in optB88-vdW and 0.27 (30%) in RPBE. These are too few for a pass.", "A lower arrangement may exist. A fragment that is no step's reactant has seldom had such a start.", "Of 161 random states and tops on covered faces, a search twice as long from another seed found one lower by over 0.1 eV for 29 (18%), by 1.12 eV at most, and only a higher one for 25. It found one for 1 of the 2 that had none.", "In 14 random cases with no spin in the narrower cells, VASP's r²SCAN+rVV10 gave the saddles' heights over their two ends within 0.008 eV of this program's on average (1.0% of their mean size), and 0.04 eV at worst."], "outcome": "The top is a saddle that was converged on DFT's forces, with a negative curvature along its mode. DFT relaxations from its two sides gave the structures before and after it. Those could stop at 0.05 eV/Å, so either may be a shelf and no true minimum.", "top_above_the_reactants_eV": {"covered": {"rev-vdW-DF2": 0.59, "r²SCAN+rVV10": 0.58, "optB88-vdW": 0.61, "RPBE": 0.77, "range": "0.19 eV, 30% of their mean size (0.03 eV without RPBE)"}}, "top_above_the_free_molecule_eV": {"covered": {"rev-vdW-DF2": -0.41, "r²SCAN+rVV10": -0.64, "optB88-vdW": -0.45, "RPBE": 0.55, "range": "1.19 eV, 232% of their mean size (0.23 eV without RPBE)", "signs": "differ, but only by RPBE's"}, "clean": {"rev-vdW-DF2": -0.34, "r²SCAN+rVV10": -0.53, "optB88-vdW": -0.36, "RPBE": 0.38}}, "top_above_the_products_eV": {"covered": {"rev-vdW-DF2": 0.98, "r²SCAN+rVV10": 1.1, "optB88-vdW": 0.98, "RPBE": 0.89, "range": "0.21 eV, 21% of their mean size (0.12 eV without RPBE)"}, "clean": {"rev-vdW-DF2": 1.02, "r²SCAN+rVV10": 1.19, "optB88-vdW": 1.02, "RPBE": 0.88}}, "reaction_energy_eV": {"covered": {"rev-vdW-DF2": -0.39, "r²SCAN+rVV10": -0.52, "optB88-vdW": -0.37, "RPBE": -0.12, "range": "0.40 eV, 114% of their mean size (0.15 eV without RPBE)", "signs": "agree"}}, "rise_of_the_top_from_the_clean_face_eV": {"rev-vdW-DF2": -0.07, "r²SCAN+rVV10": -0.11, "optB88-vdW": -0.09, "RPBE": 0.18, "range": "0.29 eV, 258% of their mean size (0.04 eV without RPBE)", "signs": "differ, but only by RPBE's"}, "rates": {"about": "By transition-state theory, at kT/h over the highest in free energy of the top and the two sides, with no tunnelling, diffusion or count of equivalent paths. Where two fragments meet, a constant is per site, and is to be multiplied by both coverages. The adsorbate's atoms vibrate harmonically on a rigid slab, with imaginary modes and those under 50 cm⁻¹ raised to that, which understates the entropy of what is loosely bound. They leave out the layer's own vibrations and the entropy of its arrangements.", "°C": [200, 300, 400], "forward": {"rev-vdW-DF2_zero_point_change_to_the_top_eV": -0.22, "rev-vdW-DF2_prefactor_over_the_top_at_300_°C_per_s": "7.1e+11", "log10_rate_constant_per_s": {"rev-vdW-DF2": [7.9, 8.6, 9.2], "r²SCAN+rVV10": [8.0, 8.7, 9.2], "optB88-vdW": [7.7, 8.4, 9.0], "RPBE": [6.0, 7.1, 7.8], "range": [2.0, 1.6, 1.4], "range_without_RPBE": [0.3, 0.3, 0.2]}}, "backward": {"rev-vdW-DF2_zero_point_change_to_the_top_eV": -0.07, "rev-vdW-DF2_prefactor_over_the_top_at_300_°C_per_s": "1.6e+13", "log10_rate_constant_per_s": {"rev-vdW-DF2": [3.5, 5.3, 6.5], "r²SCAN+rVV10": [2.2, 4.2, 5.6], "optB88-vdW": [3.4, 5.2, 6.5], "RPBE": [4.5, 6.1, 7.2], "range": [2.3, 1.9, 1.6], "range_without_RPBE": [1.3, 1.1, 0.9]}}, "from_the_gas": {"about": "Of an ideal gas that is trapped at every collision, and then either leaves or takes this step, on 15 sites a nm². It assumes a free way to where the path begins, which may be a ready hole in the layer, so the real chance may be orders of magnitude lower.", "collisions_per_site_and_s_at_10_Pa": [12000.0, 11000.0, 10000.0], "log10_chance_per_collision_if_the_way_in_is_free": {"rev-vdW-DF2": [0.0, -0.1, -0.3], "r²SCAN+rVV10": [0.0, 0.0, 0.0], "optB88-vdW": [0.0, 0.0, -0.1], "RPBE": [-8.7, -7.8, -7.2], "range": [8.7, 7.8, 7.2], "range_without_RPBE": [0.0, 0.1, 0.3]}}}, "in_rev-vdW-DF2": {"apart": {"HCOOH*": "O to 1 Rh", "H*": "H to 3 Rh", "HCOO*": "O to 1 Rh (×2)"}, "along_the_path": {"before": {"eV_against_the_top_on_the_structures_mesh": -0.5, "parting_O4–H5_Å": 1.01, "bonded": "O to 1 Rh"}, "top": {"eV_against_the_top_on_the_structures_mesh": 0.0, "parting_O4–H5_Å": 1.38, "bonded": "O to 1 Rh; H to 2 Rh"}, "after": {"eV_against_the_top_on_the_structures_mesh": -0.64, "parting_O4–H5_Å": 2.28, "bonded": "O to 1 Rh (×2); H to 3 Rh"}}, "at_the_top": {"bonds_to_the_slab_Å": {"O1–Rh(s)": [2.1], "H5–Rh(s)": [1.77, 2.01]}, "own_bonds_Å": {"O1–C2": 1.26, "C2–H3": 1.1, "C2–O4": 1.28}, "bader_charge_e": -0.2, "bader_charges_e": {"O1": -1.07, "C2": 1.56, "H3": 0.13, "O4": -1.04, "H5": 0.22}, "work_function_eV": {"the_layer_alone": 6.9, "with_it": 6.45}, "wavenumbers_cm-1": "809i 88 100 169 227 306 349 649 761 838 964 1271 1308 1501 2974", "to_the_nearest_spectators_Å": ["H5–C(l) 2.58", "O4–O(l) 3.30", "C2–O(l) 3.31"], "structure_Å": "O1 0.00 0.00 2.01; C2 -0.66 0.83 2.69; H3 -0.40 0.91 3.76; O4 -1.61 1.59 2.28; H5 -2.25 0.92 1.25; Rh(s) -0.13 -0.14 -0.08; Rh(s) -2.86 -0.11 -0.06; Rh(s) -1.48 2.17 -0.13; C(l) -4.10 -0.88 1.38; O(l) -4.19 3.62 2.58; O(l) 1.20 3.57 2.56"}}, "doubts": ["The barrier to getting through the layer from the gas has no estimate here, and may be what limits this step."], "run_times": ["a search for a fragment's layers with the learned potential PET-MAD (104 atoms): 1,546 s on 16 vCPUs (AMD EPYC).", "anneals by molecular dynamics, and relaxations with a learned potential, and not DFT (76 atoms): 81 s on one shared H100.", "relaxations with a learned potential, and not DFT (76 atoms): 2 s on one shared H100.", "rev-vdW-DF2 relaxation of a slab in our DFT code, 4 runs (76 atoms): 43 to 188 s each on 16 vCPUs (AMD EPYC).", "rev-vdW-DF2 single point on a slab in our DFT code, with a search for lower electronic states, 3 runs (76 to 81 atoms): 25 to 343 s each on 16 vCPUs (AMD EPYC).", "a search for a fragment's poses with the learned potential PET-MAD (69 atoms): 564 s on 16 vCPUs (AMD EPYC).", "a search for a step's saddles with the learned potential PET-MAD, 2 runs (69 to 81 atoms): 804 to 1,153 s each on 16 vCPUs (AMD EPYC, Intel Xeon).", "a search for a fragment's poses among spectators with the learned potential PET-MAD (81 atoms): 527 s on 16 vCPUs (Intel Xeon).", "rev-vdW-DF2 search for a saddle and its ends in our DFT code, with the learned potential PET-MAD choosing the steps (81 atoms): 2,224 s on 16 vCPUs (Intel Xeon).", "r²SCAN+rVV10 single point on a slab in our DFT code, with a search for lower electronic states, 2 runs (76 to 81 atoms): 153 to 157 s each on 16 vCPUs (AMD EPYC).", "optB88-vdW single point on a slab in our DFT code, with a search for lower electronic states, 2 runs (76 to 81 atoms): 47 to 66 s each on 16 vCPUs (AMD EPYC, Intel Xeon).", "RPBE single point on a slab in our DFT code, with a search for lower electronic states, 2 runs (76 to 81 atoms): 44 to 51 s each on 16 vCPUs (AMD EPYC).", "rev-vdW-DF2 force constants of an adsorbate by finite differences in our DFT code (81 atoms): 1,044 s on 16 vCPUs (AMD EPYC)."]}